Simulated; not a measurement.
{"formula": "Li2NiH6", "space_group": "Fm-3m", "property": "refractive index and optical absorption", "method": {"name": "r²SCAN by independent particles, moved to HSE06's gap, without excitons, local fields, phonons or spin–orbit coupling", "program": "dft", "known_error": "In our tests on 54 crystals with direct gaps over 1.2 eV, it missed the refractive index measured below the gap by 3% on average, while Abbe numbers were about a quarter too high, and absorption near the edge was often only half the measured."}, "notes": ["The onsets share the error of HSE06's gap. In our tests on eight compounds of Cr, Fe, Co or Ni without moments, HSE06's gap was always wider than the measured one, by 0.5 to 2.3 eV, about as much as it lay above plain r²SCAN's.", "The remaining notes are on the crystal's structure and ground state.", "The gap in r²SCAN is typically 20 to 30% too narrow, by our tests."], "values": {"refractive_index_at_long_wavelengths": 1.99, "electronic_permittivity": 3.97, "refractive_index_at_589_nm": 2.05, "abbe_number": 25, "onset_of_direct_absorption_at_1_per_μm_eV": 5.38, "onset_above_band_gap_eV": 2.11, "onset_of_direct_absorption_at_10_per_μm_eV": 5.84, "direct_absorption_at_589_nm_per_μm": 0, "efficiency_of_an_ideal_solar_cell_0.5_μm_thick_by_direct_absorption_percent": 0.0}, "structure": {"cell": {"a": 6.371}, "sites": [["Li", "8c", 0.25, 0.25, 0.25], ["Ni", "4a", 0, 0, 0], ["H", "24e", 0.2323, 0, 0]], "relaxed_in": "r²SCAN", "starting_structure": "a calculated one from the Alexandria database"}, "ground_state": {"method": "r²SCAN", "program": "dft", "energy_above_hull_meV_per_atom": 8, "magnetic_order": "none"}, "notes_on_the_results": {"notes": ["Every transition is moved up by 1.55 eV, which makes the least direct gap 5.07 eV, as in HSE06. The band gap in HSE06 is 3.27 eV, and without phonons nothing is absorbed between the two.", "The transition across r²SCAN's least direct gap, at X, is forbidden or nearly so: its Kane energy 2|p|²/m is under 0.01 eV. The first transition at that point whose mean Kane energy is 1 eV or more lies 0.79 eV higher.", "Direct absorption that is under 1 per μm, but can still matter in a thick piece, begins at the least direct gap of 5.07 eV.", "Up to 12 eV, the mean ε₂, smoothed by 0.1 eV, has peaks of 16 at 6.5 eV and 4.5 at 11.0 eV."]}, "run_times": {"this_property": ["HSE06 single point with band energies (9 atoms, 5×5×5 k-mesh, bands at 3 k-points): 6 s on 16 vCPUs (Intel Xeon).", "r²SCAN single point with independent-particle optics (9 atoms, 6×6×6 k-mesh, 40 bands, k·p interpolation between the k-points): 15 s on 4 vCPUs (Intel Xeon).", "r²SCAN single point with independent-particle optics (9 atoms, 6×6×6 k-mesh, 1 k-point for the optics, 19 empty bands): 5 s on 4 vCPUs (Intel Xeon).", "Together these used 2.9 vCPU-minutes."]}}